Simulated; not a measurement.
{"formula": "CsPbPSe4", "space_group": "Pnma", "property": "effective masses", "method": {"name": "r²SCAN+rVV10 without spin–orbit coupling or phonons, as the bare bands' conductivity masses, averaged over each edge's carriers at 300 K", "program": "The DFT code and BoltzTraP2 26.3.1", "known_error": "Without spin–orbit coupling, masses in compounds of Tl, Pb, Bi, Po or At can be far off, and in our tests on two lead chalcogenides were about four times the measured ones or more."}, "notes": ["A carrier's mass is the harmonic mean over directions.", "The distance to the next band is the least at one k-point, among the states within 0.1 eV of the edge.", "Spin–orbit coupling on its heavy atoms can change the masses markedly.", "Coordinates of k are in the reciprocal axes of the conventional cell.", "The remaining notes are on the crystal's structure and ground state.", "With spin–orbit coupling a gap in r²SCAN+rVV10 is usually too narrow, so it needn't be nearer the real one than the gap without."], "caution": "The crystal's structure or ground state is in some doubt; see the notes after the results.", "values": {"electron_mass_mₑ": 0.83, "electron_masses_by_direction_mₑ": {"along c": 0.56, "along b": 0.58, "along a": 11}, "electron_density_of_states_mass_mₑ": 1.6, "effective_density_of_conduction_states_at_300_K_per_cm3": 5e+19, "conduction_bottom_at": "zone-boundary point k = (0, 0, 0.5)", "distance_to_the_next_conduction_band_eV": 0.0, "hole_mass_mₑ": 2.5, "hole_masses_by_direction_mₑ": {"along b": 1.2, "along c": 4.2, "along a": 6.8}, "hole_density_of_states_mass_mₑ": 6.7, "effective_density_of_valence_states_at_300_K_per_cm3": 4.3e+20, "valence_top_at": "near k = (0.02, 0.28, 0.15)", "distance_to_the_next_valence_band_eV": 0.0}, "structure": {"cell": {"a": 18.29, "b": 7.077, "c": 6.723}, "sites": [["Cs", "4c", 0.2116, 0.25, 0.0106], ["Pb", "4c", 0.4798, 0.25, 0.7861], ["P", "4c", 0.4077, 0.25, 0.2789], ["Se", "4c", 0.0251, 0.25, 0.1444], ["Se", "4c", 0.3372, 0.25, 0.5432], ["Se", "8d", 0.114, 0.499, 0.5921]], "relaxed_in": "r²SCAN+rVV10", "starting_structure": "a calculated one from the Materials Project"}, "ground_state": {"method": "r²SCAN+rVV10", "program": "dft", "energy_above_hull_meV_per_atom": 0, "magnetic_order": "none"}, "notes_on_the_results": {"notes": ["The remaining notes are on the crystal's structure and ground state.", "The ground state's band edges weren't searched for again with spin–orbit coupling, so its gap with that may be too wide.", "Spin–orbit coupling narrows the gap in r²SCAN+rVV10 little, if at all. In our tests on such compounds of Pb, Bi or Po, that gap was typically 20 to 30% narrower than HSE06's, which may itself be too wide."]}, "run_times": {"this_property": ["r²SCAN+rVV10 single point with band energies, 6 runs (28 atoms, 12 k-points): from 17 s (bands at 18 k-points) to 4.4 min (bands at 320 k-points) on 16 vCPUs (Intel Xeon), summing to 13 min.", "r²SCAN+rVV10 single point with band energies (28 atoms, 12 k-points, bands at 2 k-points): 32 s on 4 vCPUs (Intel Xeon).", "BoltzTraP2, band interpolation and Boltzmann transport (28 atoms, 14 bands, 591 irreducible k-points): 8 s on 4 vCPUs (AMD EPYC).", "Together these used 3.5 vCPU-hours."]}}